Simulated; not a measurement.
{"formula": "Mg5Rh", "space_group": "C2/m", "property": "surface energy and work function", "of": {"face": "(1 0 0)", "termination": "Mg, with Mg at 0.19 Å and MgRh at 1.62 Å beneath it as cut"}, "method": {"name": "r²SCAN on a slab", "program": "dft", "known_error": "In our r²SCAN tests, work functions were 0.2 eV too low on average and up to 0.7 (37 faces of 16 crystals), and five elements' mean surface energies within 21% of measurement; compounds' are untested."}, "notes": ["The surface stress is rough: in our test on one face of a metal, it went from 0.8 to 1.9 N/m with the mesh and the thickness.", "The cut breaks 42.9 Mg–Mg (2.96 to 3.39 Å) bonds per nm², for the two new faces together.", "The slab is bare and stoichiometric. A learned potential (PET-OMat) chose its cut and starting positions, from which r²SCAN relaxed it. A reconstruction may have been missed, and no other thickness was tried."], "caution": "The crystal's structure or ground state is in some doubt; see the notes after the results.", "structure": {"cell": {"a": 10.665, "b": 3.252, "c": 7.167, "beta": 110.28}, "sites": [["Mg", "2a", 0, 0, 0], ["Mg", "4i", 0.3385, 0, 0.2057], ["Mg", "4i", 0.357, 0, 0.6409], ["Rh", "2c", 0, 0, 0.5]], "relaxed_in": "r²SCAN", "starting_structure": "a calculated one from the Alexandria database", "slab": {"atoms": 18, "thickness_A": 15.0, "surface_cell": {"a": 3.25, "b": 7.17, "gamma": 90.0}}}, "values": {"surface_energy_J_per_m2": 0.7, "work_function_eV": 3.02, "tensile_surface_stress_averaged_over_directions_N_per_m": 0.4, "outer_atoms_move_out_from_slab_middle_A": {"Mg": -0.16}}, "ground_state": {"method": "r²SCAN", "program": "dft", "energy_above_hull_meV_per_atom": 42, "magnetic_order": "none"}, "notes_on_the_results": {"notes": ["The remaining notes are on the crystal's structure and ground state.", "Learned potentials relaxed some other structures of this formula and put them higher, and DFT didn't calculate them, so one may still be lower."]}, "run_times": {"this_property": ["The learned potential PET-OMat, first guess at the structure, which DFT may not use (6 atoms): 9 s on 4 vCPUs (AMD EPYC).", "The learned potential PET-OMat, screening and relaxations of candidate slabs, 3 runs (at most 112 atoms): from 28 s (1 face) to 4.9 min (14 faces) on 16 vCPUs (AMD EPYC), summing to 6.2 min.", "r²SCAN relaxation in a fixed cell, 5 runs (cell with vacuum): from 10 s (18 atoms, 72 k-points, 4 steps) to 54 s (36 atoms, 36 k-points, 4 steps) on 16 vCPUs, summing to 2.7 min.", "r²SCAN single point, 10 runs: from 11 s (6 atoms, 1,700 k-points) to 76 s (36 atoms, 68 k-points, cell with vacuum) on 16 vCPUs, summing to 6.0 min.", "Together these used 4.0 vCPU-hours.", "These runs were for 5 cuts of its faces together."]}}